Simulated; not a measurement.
{"series": "A molecule breaks one of a surface atom's bonds (the proton's relay: none; the surface: amorphous SiO₂ with 2.1 OSiMe₃ and 2.1 OH per nm²; the site: 2; the bond: to OH; the atom's end groups: (OH); the atom's bonds to the solid: 3)", "what_changes": "the etchant", "about": "These values are gathered from the members' own records, and the series may have further members that aren't given here. A pair of members is compared in the methods that have both. The methods disagree on it if two put it in opposite orders, each by more than any stated margin, and it's otherwise too close to tell if one is within that margin. Signs are counted likewise. A percentage is null where the mean size is within the margin. Agreement between methods doesn't show that they're right.", "quantities": [{"quantity": "the barrier from the lowest earlier minimum on the surface to the saddle, in eV", "methods_and_checks": ["Plane-wave PAW DFT on slabs in VASP 6.6.1, with no zero-point terms. A learned potential proposed the structures, r²SCAN+rVV10 converged them, and any other method is a single point on those. Where 17 saddles from the same search were set against experiments, mostly for small molecules on silicon and metals, r²SCAN+rVV10's energy from the gas was off by 0.38 eV on average (70% of their mean size), and too low in 16. Against seven measured activation energies of eliminations from silanes, halodisilanes and germanes in the gas, r²SCAN+rVV10 with zero-point terms was off by 0.18 eV on average (8%), and missed our mark on the changes between like reactions (0.28 eV off, or about 100% of their mean size). On those molecules ωB97M-V (7%) and CCSD(T) (5%) met our marks. The highest step of one atom's removal didn't predict the measured activation energies of eight whole etches of Si and SiO₂, and missed our mark. Three of those, all by halogens or their atoms, had a stage for which no path to a stable product was found, and the other five were off by 0.8 eV on average (about 80%). These checks, and any counts of repeated searches, are from calculations in our DFT code, another code. The quickest 26 of 28 steps that were searched afresh in both codes had the same sort of outcome, though in one a search found only a part of the path. Their r²SCAN+rVV10 barriers and other energies differed by a mean 0.018 eV (under 2%), and by at most 0.05 eV but for two reaction energies (0.13 and 0.28 eV), whose searches probably found different products. The other 2 weren't compared. RPBE has no dispersion term, so can put a state that dispersion binds, as it does a large adsorbed molecule, far too high. The methods' agreement is therefore also counted without it. A value “on a cluster” is a hybrid's on the slab, corrected to the named method on a cluster that is cut from it, and so isn't independent of that hybrid's."], "members": [{"member": "HCl", "note": "Its own record lists a doubt.", "r²SCAN+rVV10": 1.37, "HSE06-D3(BJ)": 1.42, "rev-vdW-DF2": 1.34, "RPBE": 1.88}, {"member": "HF", "note": "Its own record lists a doubt.", "r²SCAN+rVV10": 1.14, "CCSD(T) on a cluster": 1.33, "HSE06-D3(BJ)": 1.19, "rev-vdW-DF2": 1.06, "RPBE": 1.23, "ωB97M-V on a cluster": 1.2}], "agreement": {"margin": 0.03, "all methods but RPBE and CCSD(T) on a cluster and ωB97M-V on a cluster": {"on_each_member's_sign": {"agree": 2, "disagree": 0}, "on_each_pair's_order": {"agree": 1, "disagree": 0}}, "all methods": {"on_each_member's_sign": {"agree": 2, "disagree": 0}, "on_each_pair's_order": {"agree": 1, "disagree": 0}}, "HSE06-D3(BJ) against r²SCAN+rVV10": {"on_each_member's_sign": {"agree": 2, "disagree": 0}, "on_each_pair's_order": {"agree": 1, "disagree": 0}, "mean_difference": 0.05, "mean_absolute_difference_as_percent_of_the_mean_size": 4.0, "mean_absolute_difference_in_changes_between_members_as_percent_of_their_mean_size": 0.0}, "rev-vdW-DF2 against r²SCAN+rVV10": {"on_each_member's_sign": {"agree": 2, "disagree": 0}, "on_each_pair's_order": {"agree": 1, "disagree": 0}, "mean_difference": -0.055, "mean_absolute_difference_as_percent_of_the_mean_size": 4.4, "mean_absolute_difference_in_changes_between_members_as_percent_of_their_mean_size": 21.7}, "RPBE against r²SCAN+rVV10": {"on_each_member's_sign": {"agree": 2, "disagree": 0}, "on_each_pair's_order": {"agree": 1, "disagree": 0}, "mean_difference": 0.3, "mean_absolute_difference_as_percent_of_the_mean_size": 23.9, "mean_absolute_difference_in_changes_between_members_as_percent_of_their_mean_size": 182.6}}}, {"quantity": "the largest rise on the whole way from the reactants to the products, any desorption included, in eV", "methods_and_checks": ["Plane-wave PAW DFT on slabs in VASP 6.6.1, with no zero-point terms. A learned potential proposed the structures, r²SCAN+rVV10 converged them, and any other method is a single point on those. Where 17 saddles from the same search were set against experiments, mostly for small molecules on silicon and metals, r²SCAN+rVV10's energy from the gas was off by 0.38 eV on average (70% of their mean size), and too low in 16. Against seven measured activation energies of eliminations from silanes, halodisilanes and germanes in the gas, r²SCAN+rVV10 with zero-point terms was off by 0.18 eV on average (8%), and missed our mark on the changes between like reactions (0.28 eV off, or about 100% of their mean size). On those molecules ωB97M-V (7%) and CCSD(T) (5%) met our marks. The highest step of one atom's removal didn't predict the measured activation energies of eight whole etches of Si and SiO₂, and missed our mark. Three of those, all by halogens or their atoms, had a stage for which no path to a stable product was found, and the other five were off by 0.8 eV on average (about 80%). These checks, and any counts of repeated searches, are from calculations in our DFT code, another code. The quickest 26 of 28 steps that were searched afresh in both codes had the same sort of outcome, though in one a search found only a part of the path. Their r²SCAN+rVV10 barriers and other energies differed by a mean 0.018 eV (under 2%), and by at most 0.05 eV but for two reaction energies (0.13 and 0.28 eV), whose searches probably found different products. The other 2 weren't compared. RPBE has no dispersion term, so can put a state that dispersion binds, as it does a large adsorbed molecule, far too high. The methods' agreement is therefore also counted without it. A value “on a cluster” is a hybrid's on the slab, corrected to the named method on a cluster that is cut from it, and so isn't independent of that hybrid's."], "members": [{"member": "HCl", "note": "Its own record lists a doubt.", "r²SCAN+rVV10": 1.37, "HSE06-D3(BJ)": 1.42, "rev-vdW-DF2": 1.34, "RPBE": 1.88}, {"member": "HF", "note": "Its own record lists a doubt.", "r²SCAN+rVV10": 1.14, "CCSD(T) on a cluster": 1.33, "HSE06-D3(BJ)": 1.19, "rev-vdW-DF2": 1.06, "RPBE": 1.23, "ωB97M-V on a cluster": 1.2}], "agreement": {"margin": 0.03, "all methods but RPBE and CCSD(T) on a cluster and ωB97M-V on a cluster": {"on_each_member's_sign": {"agree": 2, "disagree": 0}, "on_each_pair's_order": {"agree": 1, "disagree": 0}}, "all methods": {"on_each_member's_sign": {"agree": 2, "disagree": 0}, "on_each_pair's_order": {"agree": 1, "disagree": 0}}, "HSE06-D3(BJ) against r²SCAN+rVV10": {"on_each_member's_sign": {"agree": 2, "disagree": 0}, "on_each_pair's_order": {"agree": 1, "disagree": 0}, "mean_difference": 0.05, "mean_absolute_difference_as_percent_of_the_mean_size": 4.0, "mean_absolute_difference_in_changes_between_members_as_percent_of_their_mean_size": 0.0}, "rev-vdW-DF2 against r²SCAN+rVV10": {"on_each_member's_sign": {"agree": 2, "disagree": 0}, "on_each_pair's_order": {"agree": 1, "disagree": 0}, "mean_difference": -0.055, "mean_absolute_difference_as_percent_of_the_mean_size": 4.4, "mean_absolute_difference_in_changes_between_members_as_percent_of_their_mean_size": 21.7}, "RPBE against r²SCAN+rVV10": {"on_each_member's_sign": {"agree": 2, "disagree": 0}, "on_each_pair's_order": {"agree": 1, "disagree": 0}, "mean_difference": 0.3, "mean_absolute_difference_as_percent_of_the_mean_size": 23.9, "mean_absolute_difference_in_changes_between_members_as_percent_of_their_mean_size": 182.6}}}, {"quantity": "the saddle's energy from the gas, in eV", "methods_and_checks": ["Plane-wave PAW DFT on slabs in VASP 6.6.1, with no zero-point terms. A learned potential proposed the structures, r²SCAN+rVV10 converged them, and any other method is a single point on those. Where 17 saddles from the same search were set against experiments, mostly for small molecules on silicon and metals, r²SCAN+rVV10's energy from the gas was off by 0.38 eV on average (70% of their mean size), and too low in 16. Against seven measured activation energies of eliminations from silanes, halodisilanes and germanes in the gas, r²SCAN+rVV10 with zero-point terms was off by 0.18 eV on average (8%), and missed our mark on the changes between like reactions (0.28 eV off, or about 100% of their mean size). On those molecules ωB97M-V (7%) and CCSD(T) (5%) met our marks. The highest step of one atom's removal didn't predict the measured activation energies of eight whole etches of Si and SiO₂, and missed our mark. Three of those, all by halogens or their atoms, had a stage for which no path to a stable product was found, and the other five were off by 0.8 eV on average (about 80%). These checks, and any counts of repeated searches, are from calculations in our DFT code, another code. The quickest 26 of 28 steps that were searched afresh in both codes had the same sort of outcome, though in one a search found only a part of the path. Their r²SCAN+rVV10 barriers and other energies differed by a mean 0.018 eV (under 2%), and by at most 0.05 eV but for two reaction energies (0.13 and 0.28 eV), whose searches probably found different products. The other 2 weren't compared. RPBE has no dispersion term, so can put a state that dispersion binds, as it does a large adsorbed molecule, far too high. The methods' agreement is therefore also counted without it. A value “on a cluster” is a hybrid's on the slab, corrected to the named method on a cluster that is cut from it, and so isn't independent of that hybrid's."], "members": [{"member": "HCl", "note": "Its own record lists a doubt.", "r²SCAN+rVV10": 0.97, "CCSD(T) on a cluster": 1.15, "HSE06-D3(BJ)": 1.01, "rev-vdW-DF2": 0.95, "RPBE": 1.73, "ωB97M-V on a cluster": 1.02}, {"member": "HF", "note": "Its own record lists a doubt.", "r²SCAN+rVV10": 0.57, "CCSD(T) on a cluster": 0.88, "HSE06-D3(BJ)": 0.74, "rev-vdW-DF2": 0.57, "RPBE": 1.06, "ωB97M-V on a cluster": 0.74}], "agreement": {"margin": 0.03, "all methods but CCSD(T) on a cluster and RPBE and ωB97M-V on a cluster": {"on_each_member's_sign": {"agree": 2, "disagree": 0}, "on_each_pair's_order": {"agree": 1, "disagree": 0}}, "all methods": {"on_each_member's_sign": {"agree": 2, "disagree": 0}, "on_each_pair's_order": {"agree": 1, "disagree": 0}}, "HSE06-D3(BJ) against r²SCAN+rVV10": {"on_each_member's_sign": {"agree": 2, "disagree": 0}, "on_each_pair's_order": {"agree": 1, "disagree": 0}, "mean_difference": 0.105, "mean_absolute_difference_as_percent_of_the_mean_size": 13.6, "mean_absolute_difference_in_changes_between_members_as_percent_of_their_mean_size": 32.5}, "rev-vdW-DF2 against r²SCAN+rVV10": {"on_each_member's_sign": {"agree": 2, "disagree": 0}, "on_each_pair's_order": {"agree": 1, "disagree": 0}, "mean_difference": -0.01, "mean_absolute_difference_as_percent_of_the_mean_size": 1.3, "mean_absolute_difference_in_changes_between_members_as_percent_of_their_mean_size": 5.0}, "CCSD(T) on a cluster against r²SCAN+rVV10": {"on_each_member's_sign": {"agree": 2, "disagree": 0}, "on_each_pair's_order": {"agree": 1, "disagree": 0}, "mean_difference": 0.245, "mean_absolute_difference_as_percent_of_the_mean_size": 31.8, "mean_absolute_difference_in_changes_between_members_as_percent_of_their_mean_size": 32.5}, "RPBE against r²SCAN+rVV10": {"on_each_member's_sign": {"agree": 2, "disagree": 0}, "on_each_pair's_order": {"agree": 1, "disagree": 0}, "mean_difference": 0.625, "mean_absolute_difference_as_percent_of_the_mean_size": 81.2, "mean_absolute_difference_in_changes_between_members_as_percent_of_their_mean_size": 67.5}, "ωB97M-V on a cluster against r²SCAN+rVV10": {"on_each_member's_sign": {"agree": 2, "disagree": 0}, "on_each_pair's_order": {"agree": 1, "disagree": 0}, "mean_difference": 0.11, "mean_absolute_difference_as_percent_of_the_mean_size": 14.3, "mean_absolute_difference_in_changes_between_members_as_percent_of_their_mean_size": 30.0}}}, {"quantity": "the adsorption energy, in eV", "methods_and_checks": ["Plane-wave PAW DFT on slabs in VASP 6.6.1, with no zero-point terms. A learned potential proposed the structures, r²SCAN+rVV10 converged them, and any other method is a single point on those. Where 17 saddles from the same search were set against experiments, mostly for small molecules on silicon and metals, r²SCAN+rVV10's energy from the gas was off by 0.38 eV on average (70% of their mean size), and too low in 16. Against seven measured activation energies of eliminations from silanes, halodisilanes and germanes in the gas, r²SCAN+rVV10 with zero-point terms was off by 0.18 eV on average (8%), and missed our mark on the changes between like reactions (0.28 eV off, or about 100% of their mean size). On those molecules ωB97M-V (7%) and CCSD(T) (5%) met our marks. The highest step of one atom's removal didn't predict the measured activation energies of eight whole etches of Si and SiO₂, and missed our mark. Three of those, all by halogens or their atoms, had a stage for which no path to a stable product was found, and the other five were off by 0.8 eV on average (about 80%). These checks, and any counts of repeated searches, are from calculations in our DFT code, another code. The quickest 26 of 28 steps that were searched afresh in both codes had the same sort of outcome, though in one a search found only a part of the path. Their r²SCAN+rVV10 barriers and other energies differed by a mean 0.018 eV (under 2%), and by at most 0.05 eV but for two reaction energies (0.13 and 0.28 eV), whose searches probably found different products. The other 2 weren't compared. RPBE has no dispersion term, so can put a state that dispersion binds, as it does a large adsorbed molecule, far too high. The methods' agreement is therefore also counted without it. A value “on a cluster” is a hybrid's on the slab, corrected to the named method on a cluster that is cut from it, and so isn't independent of that hybrid's."], "members": [{"member": "HCl", "note": "Its own record lists a doubt.", "r²SCAN+rVV10": -0.4, "HSE06-D3(BJ)": -0.41, "rev-vdW-DF2": -0.38, "RPBE": -0.16}, {"member": "HF", "note": "Its own record lists a doubt.", "r²SCAN+rVV10": -0.57, "CCSD(T) on a cluster": -0.45, "HSE06-D3(BJ)": -0.46, "rev-vdW-DF2": -0.48, "RPBE": -0.16, "ωB97M-V on a cluster": -0.46}], "agreement": {"margin": 0.03, "all methods but RPBE and CCSD(T) on a cluster and ωB97M-V on a cluster": {"on_each_member's_sign": {"agree": 2, "disagree": 0}, "on_each_pair's_order": {"agree": 1, "disagree": 0}}, "all methods": {"on_each_member's_sign": {"agree": 2, "disagree": 0}, "on_each_pair's_order": {"agree": 0, "disagree": 0, "too_close_to_tell": 1}}, "HSE06-D3(BJ) against r²SCAN+rVV10": {"on_each_member's_sign": {"agree": 2, "disagree": 0}, "on_each_pair's_order": {"agree": 1, "disagree": 0}, "mean_difference": 0.05, "mean_absolute_difference_as_percent_of_the_mean_size": 12.4, "mean_absolute_difference_in_changes_between_members_as_percent_of_their_mean_size": 70.6}, "rev-vdW-DF2 against r²SCAN+rVV10": {"on_each_member's_sign": {"agree": 2, "disagree": 0}, "on_each_pair's_order": {"agree": 1, "disagree": 0}, "mean_difference": 0.055, "mean_absolute_difference_as_percent_of_the_mean_size": 11.3, "mean_absolute_difference_in_changes_between_members_as_percent_of_their_mean_size": 41.2}, "RPBE against r²SCAN+rVV10": {"on_each_member's_sign": {"agree": 2, "disagree": 0}, "on_each_pair's_order": {"agree": 0, "disagree": 0, "too_close_to_tell": 1}, "mean_difference": 0.325, "mean_absolute_difference_as_percent_of_the_mean_size": 67.0, "mean_absolute_difference_in_changes_between_members_as_percent_of_their_mean_size": 100.0}}}, {"quantity": "the reaction energy, in eV", "methods_and_checks": ["Plane-wave PAW DFT on slabs in VASP 6.6.1, with no zero-point terms. A learned potential proposed the structures, r²SCAN+rVV10 converged them, and any other method is a single point on those. Where 17 saddles from the same search were set against experiments, mostly for small molecules on silicon and metals, r²SCAN+rVV10's energy from the gas was off by 0.38 eV on average (70% of their mean size), and too low in 16. Against seven measured activation energies of eliminations from silanes, halodisilanes and germanes in the gas, r²SCAN+rVV10 with zero-point terms was off by 0.18 eV on average (8%), and missed our mark on the changes between like reactions (0.28 eV off, or about 100% of their mean size). On those molecules ωB97M-V (7%) and CCSD(T) (5%) met our marks. The highest step of one atom's removal didn't predict the measured activation energies of eight whole etches of Si and SiO₂, and missed our mark. Three of those, all by halogens or their atoms, had a stage for which no path to a stable product was found, and the other five were off by 0.8 eV on average (about 80%). These checks, and any counts of repeated searches, are from calculations in our DFT code, another code. The quickest 26 of 28 steps that were searched afresh in both codes had the same sort of outcome, though in one a search found only a part of the path. Their r²SCAN+rVV10 barriers and other energies differed by a mean 0.018 eV (under 2%), and by at most 0.05 eV but for two reaction energies (0.13 and 0.28 eV), whose searches probably found different products. The other 2 weren't compared. RPBE has no dispersion term, so can put a state that dispersion binds, as it does a large adsorbed molecule, far too high. The methods' agreement is therefore also counted without it. A value “on a cluster” is a hybrid's on the slab, corrected to the named method on a cluster that is cut from it, and so isn't independent of that hybrid's."], "members": [{"member": "HCl", "note": "Its own record lists a doubt.", "r²SCAN+rVV10": 0.37, "CCSD(T) on a cluster": 0.38, "HSE06-D3(BJ)": 0.3, "rev-vdW-DF2": 0.36, "RPBE": 0.52, "ωB97M-V on a cluster": 0.35}, {"member": "HF", "note": "Its own record lists a doubt.", "r²SCAN+rVV10": -0.15, "CCSD(T) on a cluster": -0.1, "HSE06-D3(BJ)": -0.07, "rev-vdW-DF2": -0.1, "RPBE": -0.23, "ωB97M-V on a cluster": -0.09}], "agreement": {"margin": 0.03, "all methods but CCSD(T) on a cluster and RPBE and ωB97M-V on a cluster": {"on_each_member's_sign": {"agree": 2, "disagree": 0}, "on_each_pair's_order": {"agree": 1, "disagree": 0}}, "all methods": {"on_each_member's_sign": {"agree": 2, "disagree": 0}, "on_each_pair's_order": {"agree": 1, "disagree": 0}}, "HSE06-D3(BJ) against r²SCAN+rVV10": {"on_each_member's_sign": {"agree": 2, "disagree": 0}, "on_each_pair's_order": {"agree": 1, "disagree": 0}, "mean_difference": 0.005, "mean_absolute_difference_as_percent_of_the_mean_size": 28.8, "mean_absolute_difference_in_changes_between_members_as_percent_of_their_mean_size": 28.8}, "rev-vdW-DF2 against r²SCAN+rVV10": {"on_each_member's_sign": {"agree": 2, "disagree": 0}, "on_each_pair's_order": {"agree": 1, "disagree": 0}, "mean_difference": 0.02, "mean_absolute_difference_as_percent_of_the_mean_size": 11.5, "mean_absolute_difference_in_changes_between_members_as_percent_of_their_mean_size": 11.5}, "CCSD(T) on a cluster against r²SCAN+rVV10": {"on_each_member's_sign": {"agree": 2, "disagree": 0}, "on_each_pair's_order": {"agree": 1, "disagree": 0}, "mean_difference": 0.03, "mean_absolute_difference_as_percent_of_the_mean_size": 11.5, "mean_absolute_difference_in_changes_between_members_as_percent_of_their_mean_size": 7.7}, "RPBE against r²SCAN+rVV10": {"on_each_member's_sign": {"agree": 2, "disagree": 0}, "on_each_pair's_order": {"agree": 1, "disagree": 0}, "mean_difference": 0.035, "mean_absolute_difference_as_percent_of_the_mean_size": 44.2, "mean_absolute_difference_in_changes_between_members_as_percent_of_their_mean_size": 44.2}, "ωB97M-V on a cluster against r²SCAN+rVV10": {"on_each_member's_sign": {"agree": 2, "disagree": 0}, "on_each_pair's_order": {"agree": 1, "disagree": 0}, "mean_difference": 0.02, "mean_absolute_difference_as_percent_of_the_mean_size": 15.4, "mean_absolute_difference_in_changes_between_members_as_percent_of_their_mean_size": 15.4}}}]}